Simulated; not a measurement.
{"formula": "Ba2In2Si3O10S", "space_group": "Pca2_1", "property": "a calculation that gave no result", "of": {"calculation": "a switching path"}, "method": {"name": "a switching path, for the crystal as relaxed in r²SCAN", "program": "The DFT code for the ground state"}, "notes": ["The remaining notes are on the crystal's structure and ground state.", "The gap in r²SCAN is typically 20 to 30% too narrow, by our tests."], "structure": {"cell": {"a": 23.124, "b": 5.307, "c": 8.812}, "sites": [["Ba", "4a", 0.0936, 0.1276, 0], ["Ba", "4a", 0.2248, 0.1432, 0.3487], ["In", "4a", 0.0646, 0.1187, 0.5187], ["In", "4a", 0.1516, 0.5443, 0.6792], ["Si", "4a", 0.0121, 0.6284, 0.7426], ["Si", "4a", 0.1071, 0.6213, 0.3047], ["Si", "4a", 0.2037, 0.6197, 0.0543], ["O", "4a", 0.0114, 0.7655, 0.9066], ["O", "4a", 0.0141, 0.8249, 0.6029], ["O", "4a", 0.0503, 0.5175, 0.2154], ["O", "4a", 0.0633, 0.4162, 0.7328], ["O", "4a", 0.1067, 0.9221, 0.3237], ["O", "4a", 0.1164, 0.4535, 0.4569], ["O", "4a", 0.1609, 0.5258, 0.1963], ["O", "4a", 0.1776, 0.4781, 0.905], ["O", "4a", 0.2032, 0.9204, 0.0502], ["O", "4a", 0.2352, 0.4807, 0.5901], ["S", "4a", 0.1532, 0.0051, 0.6746]], "relaxed_in": "r²SCAN", "starting_structure": "a calculated one from the Materials Project"}, "ground_state": {"method": "r²SCAN", "program": "dft", "energy_above_hull_meV_per_atom": 0, "magnetic_order": "none"}, "notes_on_the_results": {"notes": ["The polarisation would be the change from a reference, a non-polar structure halfway to the reversed crystal, and each one that DFT was given couldn't be relaxed, or changed too far as it relaxed. The search found only far references, which take a large shear, or a shift of over 1.2 Å for some atom or 0.56 Å as a root mean square. A real crystal may well not switch by so long a route."]}, "run_times": {"this_calculation": ["r²SCAN relaxation, 2 runs (72 atoms): 46 s (18 k-points, 2 steps) and 1.9 min (15 k-points, 15 steps) on 16 vCPUs (Intel Xeon).", "r²SCAN single point (72 atoms, 40 k-points): 49 s on 16 vCPUs (Intel Xeon).", "Together these used 56 vCPU-minutes."]}}